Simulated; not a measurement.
{"formula": "AgPbSF", "space_group": "P4/nmm", "property": "relaxed structure and formation energy", "method": {"name": "r²SCAN", "program": "dft", "known_error": "On compounds other than oxides and halides in our tests, it missed measured formation enthalpies by 0.06 eV per atom and volumes by 1.6% on average. Its competing phases and elements may have used any of our builds. Put on one zero, their energies agreed within 0.13 meV per atom in nine of ten, but about one magnetic run in fifty ended in another state."}, "notes": ["A learned potential took the relaxation's first steps, and DFT finished it. No distortion of lower symmetry was looked for, except any that an order of spins or orbitals brings, so the crystal may be unstable against one.", "The values with spin–orbit coupling rest on a further run, with no atom moved. All the others leave it out. In our tests on four compounds of Pb, formation energies lay 0.12 eV per atom below measured enthalpies on average without the coupling, and 0.03 below with it.", "The hull is built from a list of measured and predicted phases of these elements, in the same method. Most of those were relaxed by a learned potential and then loosely by DFT, which in a few left the potential's cell as it was.", "In our tests the cohesive energies of 22 transition metals missed by 0.4 eV per atom on average, and a compound carries its elements' errors in proportion.", "Without spin–orbit coupling, which lowers free atoms of Tl, Pb, Bi and Po, the cohesive energy is too high.", "The formation energy is relative to fcc Ag, fcc Pb, orthorhombic S₈ and F₂ molecules.", "Our list of phases has no other structure of this formula, so none was compared.", "r²SCAN puts Cu's and Ag's filled d levels too high, so such a compound's gap is typically 0.6 to 1.1 eV too narrow, and can close.", "With spin–orbit coupling a gap in r²SCAN is usually too narrow, so it needn't be nearer the real one than the gap without."], "structure": {"origin_choice": 2, "cell": {"a": 4.053, "c": 9.256}, "sites": [["Ag", "2a", 0.75, 0.25, 0], ["Pb", "2c", 0.25, 0.25, 0.3366], ["S", "2c", 0.25, 0.25, 0.8085], ["F", "2b", 0.75, 0.25, 0.5]], "relaxed_in": "r²SCAN", "before_relaxation": {"source": "a calculated one from the Alexandria database", "space_group": "P4/nmm", "origin_choice": 2, "cell": {"a": 4.1, "c": 9.302}, "sites": [["Ag", "2a", 0.75, 0.25, 0], ["Pb", "2c", 0.25, 0.25, 0.3346], ["S", "2c", 0.25, 0.25, 0.8097], ["F", "2b", 0.75, 0.25, 0.5]]}}, "values": {"formation_energy_eV_per_atom": -1.159, "energy_above_hull_meV_per_atom": 14, "cohesive_energy_eV_per_atom": 3.54, "band_gap_eV": 1.65, "gap_is_direct": false, "least_direct_gap_eV": 2.09, "density_g_per_cm3": 8.0, "volume_Å3_per_atom": 19.0, "magnetic_order": "none", "formation_energy_with_spin_orbit_eV_per_atom": -1.074, "band_gap_with_spin_orbit_eV": 1.47, "least_direct_gap_with_spin_orbit_eV": 1.91, "dimensions_of_bonding": 3, "is_polar": false, "nearest_neighbours_Å": {"Pb–F": 2.53, "Ag–S": 2.69}, "neighbours": {"Ag": "4 S at 2.69 Å and 4 Ag at 2.87 Å [AgS₄ tetrahedron, angles 98 to 116°]", "Pb": "4 F at 2.53 Å and 4 S at 3.16 Å", "S": "4 Ag at 2.69 Å and 4 Pb at 3.16 Å", "F": "4 Pb at 2.53 Å"}, "shortest_distances_of_other_pairs_Å": {"Ag–Pb": 3.72}, "lowest_mixture_of_other_formulas": [{"formula": "Ag2S", "space_group": "Cmcm", "share_of_atoms": 0.375, "formation_energy_eV_per_atom": -0.125, "structure_is_from": "the Materials Project"}, {"formula": "PbF2", "space_group": "Fm-3m", "share_of_atoms": 0.375, "formation_energy_eV_per_atom": -2.557, "structure_is_from": "the Materials Project"}, {"formula": "PbS", "space_group": "Fm-3m", "share_of_atoms": 0.25, "formation_energy_eV_per_atom": -0.666, "structure_is_from": "the Materials Project"}], "energy_above_that_mixture_meV_per_atom": 14}, "notes_on_the_results": {"notes": ["Through its 4 S, Ag shares edges with 4 Ag and 4 Pb, and corners with 4 Ag (Ag–S–Ag 98°) and 8 Pb. Through its 4 S and 4 F, Pb shares faces with 4 Pb, edges with 4 Ag and 4 Pb, and corners with 8 Ag and 4 Pb.", "The strongest bonds, judged by their lengths, form layers, but the longer bonds between those, of which the shortest is Pb–S at 3.16 Å, add up to enough for the network to count as three-dimensional. They wouldn't if all were about 0.1 Å longer, so calling it three-dimensional says little about how firmly the layers hold.", "No moments survive from a start with parallel spins.", "The band gap is indirect, from a point near k = (0.17, 0.17, 0.04) to Γ. The least direct gap lies at a point near k = (0.29, 0.04, 0.44). Here k is in the reciprocal axes of the conventional cell."]}, "run_times": {"relaxation_and_ground_state": ["The learned potential PET-MAD, first guess at the structure, which DFT may not use (8 atoms): 11 s on 4 vCPUs (Intel Xeon).", "r²SCAN single point, 2 runs (8 atoms): 6 s (75 k-points) and 7 s (64 k-points, spin-polarised) on 4 vCPUs (AMD EPYC).", "r²SCAN relaxation, 2 runs (8 atoms): 11 s (256 k-points, 5 steps) and 16 s (64 k-points, 6 steps) on 4 vCPUs.", "r²SCAN single point with band energies, 3 runs (8 atoms, 64 k-points): from 10 s (bands at 11 k-points) to 20 s (bands at 64 k-points) on 4 vCPUs (Intel Xeon), summing to 43 s.", "r²SCAN+SOC single point with band energies (8 atoms, 75 k-points, bands at 14 k-points): 11 s on 4 vCPUs (AMD EPYC).", "r²SCAN+SOC single point with band energies (8 atoms, 75 k-points, with a search for the band edges over many further k-points): 11 s on 16 vCPUs (Intel Xeon).", "Together these used 9.9 vCPU-minutes."]}}